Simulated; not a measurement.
{"formula": "SrPt3Bi3", "space_group": "P6_3/m", "property": "electric field gradients and quadrupole couplings", "method": {"name": "r²SCAN+rVV10", "program": "dft", "known_error": "These runs use's own PAW data, which differ from the ground state's."}, "notes": ["Spin–orbit coupling is left out, which can move the gradients at and beside Pt and Bi. In our tests it moved some heavy elements' by next to nothing, and Bi's in Bi₂Se₃ by over half.", "We haven't compared a gradient at Pt with measurement, so the known error doesn't cover it."], "caution": "Some of these results are doubtful; see the notes after them.", "values": {"sites": {"Sr": {"Vzz_1e21_V_per_m2": 0.09, "asymmetry": 0.0, "isotope": "87Sr", "quadrupole_coupling_size_MHz": 0.684, "highest_NQR_line_MHz": 0.114}, "Pt": {"Vzz_1e21_V_per_m2": 23.9, "asymmetry": 0.7}, "Bi": {"Vzz_1e21_V_per_m2": -20.1, "asymmetry": 0.05, "Vzz_axis": "at right angles to c", "isotope": "209Bi", "quadrupole_coupling_size_MHz": 205, "highest_NQR_line_MHz": 34.1}}}, "structure": {"cell": {"a": 9.324, "c": 4.705}, "sites": [["Sr", "2c", "1/3", "2/3", 0.25], ["Pt", "6h", 0.4495, 0.0546, 0.25], ["Bi", "6h", 0.3045, 0.2584, 0.25]], "relaxed_in": "r²SCAN+rVV10", "starting_structure": "a calculated one from the Alexandria database"}, "ground_state": {"method": "r²SCAN+rVV10", "program": "dft", "energy_above_hull_meV_per_atom": 68, "magnetic_order": "none"}, "notes_on_the_results": {"notes": ["The gradients are for atoms at rest. Vzz is the tensor's principal value of largest size. A coupling is the size of eQVzz/h, for the isotope's tabulated quadrupole moment Q (Stone, IAEA, INDC(NDS)-0833, 2021, and for Bi arXiv:2503.19488).", "Among the atoms of Bi, Vzz lies along 3 different directions.", "By Löwdin's projections in the DFT code, Bi's p orbital along the axis of Vzz holds 1.11 electrons, and the two across it 1.01 each on average. These counts move charge from anions to cations, so they compare only between sites with like neighbours, and to about 0.03 electron. In our tests an imbalance of under 0.2 electron followed the gradient poorly.", "The gradient at Pt is what is left of large parts that cancel.", "At Sr and Pt, a coarser mesh of k-points may change the gradient by up to a quarter, or by 0.04 × 10²¹ V/m² where it is small."]}, "run_times": {"this_property": ["r²SCAN+rVV10 single point with electric field gradients (14 atoms, 686 k-points): 2.4 min on 4 vCPUs (Intel Xeon).", "r²SCAN+rVV10 single point with electric field gradients on a coarser k-mesh as a check (14 atoms, 297 k-points): 39 s on 4 vCPUs (Intel Xeon).", "r²SCAN+rVV10 single point (14 atoms, 297 k-points): 9 s on 16 vCPUs (AMD EPYC).", "Together these used 15 vCPU-minutes."]}}